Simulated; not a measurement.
{"formula": "TaNb12Rh3", "space_group": "Pmmm", "property": "relaxed structure and formation energy", "method": {"name": "r²SCAN", "program": "dft", "known_error": "On alloys and other crystals with few anions or none in our tests, it missed measured formation enthalpies by 0.05 eV per atom and volumes by 1.5% on average. Its competing phases and elements may have used any of our builds. Put on one zero, their energies agreed within 0.13 meV per atom in nine of ten, but about one magnetic run in fifty ended in another state."}, "notes": ["A learned potential took the relaxation's first steps, and DFT finished it. No distortion of lower symmetry was looked for, except any that an order of spins or orbitals brings, so the crystal may be unstable against one.", "The values with spin–orbit coupling rest on a further run, with no atom moved. All the others leave it out.", "The hull is built from a list of measured and predicted phases of these elements, in the same method. Most of those were relaxed by a learned potential and then loosely by DFT, which in a few left the potential's cell as it was.", "In our tests the cohesive energies of 22 transition metals missed by 0.4 eV per atom on average, and a compound carries its elements' errors in proportion.", "The states at the Fermi level are averaged over about 0.1 eV.", "A label such as Nb1 counts that element's sites, in the structure's order.", "The formation energy is relative to bcc Ta, bcc Nb and fcc Rh.", "Our list of phases has no other structure of this formula, so none was compared."], "structure": {"cell": {"a": 5.179, "b": 5.169, "c": 10.388}, "sites": [["Ta", "1a", 0, 0, 0], ["Nb", "2o", 0.5, 0.2531, 0], ["Nb", "2p", 0.5, 0.2502, 0.5], ["Nb", "2r", 0, 0.5, 0.1312], ["Nb", "2r", 0, 0.5, 0.3795], ["Nb", "4w", 0.2507, 0, 0.2517], ["Rh", "1c", 0, 0, 0.5], ["Rh", "2t", 0.5, 0.5, 0.2527]], "relaxed_in": "r²SCAN", "before_relaxation": {"source": "a guess, made by putting other elements into another crystal's structure, and relaxing or resizing it with learned potentials", "space_group": "Pmmm", "cell": {"a": 5.167, "b": 5.171, "c": 10.363}, "sites": [["Ta", "1a", 0, 0, 0], ["Nb", "2o", 0.5, 0.2496, 0], ["Nb", "2p", 0.5, 0.2506, 0.5], ["Nb", "2r", 0, 0.5, 0.1283], ["Nb", "2r", 0, 0.5, 0.3779], ["Nb", "4w", 0.2505, 0, 0.2534], ["Rh", "1c", 0, 0, 0.5], ["Rh", "2t", 0.5, 0.5, 0.2507]]}}, "values": {"formation_energy_eV_per_atom": -0.233, "energy_above_hull_meV_per_atom": 16, "cohesive_energy_eV_per_atom": 6.57, "band_gap_eV": 0.0, "states_at_fermi_level_per_eV_per_atom": 0.86, "unenhanced_sommerfeld_coefficient_mJ_per_K2_per_mol_of_atoms": 2.03, "density_g_per_cm3": 9.58, "volume_Å3_per_atom": 17.38, "magnetic_order": "none", "formation_energy_with_spin_orbit_eV_per_atom": -0.235, "band_gap_with_spin_orbit_eV": 0.0, "states_at_fermi_level_with_spin_orbit_per_eV_per_atom": 0.86, "dimensions_of_bonding": 3, "is_polar": false, "nearest_neighbours_Å": {"Nb–Nb": 2.5, "Nb–Rh": 2.87, "Ta–Nb": 2.9}, "neighbours": {"Ta": "12 Nb (4 at 2.90 and 8 at 2.92 Å) [icosahedron]", "Nb1 and Nb3": "10 Nb (2 at 2.55 to 2.73 and 8 at 3.15 to 3.20 Å), 2 Ta at 2.90 to 2.92 Å and 2 Rh at 2.88 to 2.92 Å", "Nb2 and Nb4": "10 Nb (2 at 2.50 to 2.59 and 8 at 3.15 to 3.18 Å) and 4 Rh at 2.87 to 2.91 Å", "Nb5": "10 Nb (2 at 2.58 to 2.60 and 8 at 3.15 to 3.20 Å), 3 Rh at 2.89 Å and 1 Ta at 2.92 Å", "Rh1 and Rh2": "12 Nb at 2.87 to 2.92 Å [icosahedron]"}, "lowest_mixture_of_other_formulas": [{"formula": "TaNb5Rh2", "space_group": "P-4m2", "share_of_atoms": 0.5, "formation_energy_eV_per_atom": -0.324, "structure_is_from": "OQMD"}, {"formula": "Nb8Rh", "space_group": "I4/mmm", "share_of_atoms": 0.45, "formation_energy_eV_per_atom": -0.157, "structure_is_from": "OQMD"}, {"formula": "Nb3Rh", "space_group": "Pm-3n", "share_of_atoms": 0.05, "formation_energy_eV_per_atom": -0.315, "structure_is_from": "the Materials Project"}], "energy_above_that_mixture_meV_per_atom": 16}, "notes_on_the_results": {"notes": ["The relaxed crystal is itself among the listed phases, one built by analogy with a form of TaNb₁₂In₃.", "No lower state came from starting with parallel or opposed spins."]}, "run_times": {"relaxation_and_ground_state": ["The learned potential PET-MAD, first guess at the structure, which DFT may not use (16 atoms): 11 s on 4 vCPUs (Intel Xeon).", "r²SCAN single point, 2 runs (16 atoms): 15 s (144 k-points, light settings) and 26 s (48 k-points, spin-polarised) on 4 vCPUs (AMD EPYC).", "r²SCAN single point, 12 runs (16 atoms): from 8 s to 18 s (both of those: 144 k-points, spin-polarised, light settings) on 16 vCPUs (AMD EPYC), summing to 2.5 min.", "r²SCAN relaxation (16 atoms, 144 k-points, 5 steps): 15 s on 16 vCPUs (AMD EPYC).", "r²SCAN single point with band energies (16 atoms, 180 k-points, bands at 170 k-points): 27 s on 16 vCPUs (AMD EPYC).", "r²SCAN single point with density of states (16 atoms, 64 k-points, 512-point k-mesh for the density of states): 10 s on 16 vCPUs (AMD EPYC).", "r²SCAN+SOC single point with density of states (16 atoms, 64 k-points, 512-point k-mesh for the density of states): 42 s on 16 vCPUs (AMD EPYC).", "Together these used 69 vCPU-minutes."]}}